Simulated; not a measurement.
{"formula": "SnBiAsS", "space_group": "Pmm2", "property": "electric field gradients and quadrupole couplings", "method": {"name": "r²SCAN+rVV10", "program": "dft", "known_error": "In our tests on 74 crystals, 83 quadrupole couplings of various elements lay typically 10% from the measured ones, and within 25% four times in five, though small ones can be far off."}, "notes": ["The gradients are for atoms at rest. Vzz is the tensor's principal value of largest size. A coupling is the size of eQVzz/h, for the isotope's tabulated quadrupole moment Q (Stone, IAEA, INDC(NDS)-0833, 2021, and for Bi arXiv:2503.19488). The gradients are calculated with harder PAW data than usual, which can change the gradients at elements other than Bi by about a tenth.", "Spin–orbit coupling is left out, which can move the gradients at and beside Sn and Bi. In our tests it moved some heavy elements' by next to nothing, and Bi's in Bi₂Se₃ by over half."], "caution": "Some of these results are doubtful; see the notes after them.", "structure": {"cell": {"a": 4.09, "b": 5.862, "c": 4.353}, "sites": [["Sn", "1a", 0, 0, 0], ["Bi", "1d", 0.5, 0.5, 0.4945], ["As", "1b", 0, 0.5, 0.0665], ["S", "1c", 0.5, 0, 0.5892]], "relaxed_in": "r²SCAN+rVV10", "starting_structure": "a calculated one from the Alexandria database"}, "values": {"sites": {"Sn": {"Vzz_1e21_V_per_m2": -13.4, "asymmetry": 0.22}, "Bi": {"Vzz_1e21_V_per_m2": 35.3, "asymmetry": 0.2, "Vzz_axis": "along b (towards a neighbouring S)", "isotope": "209Bi", "quadrupole_coupling_size_MHz": 360, "highest_NQR_line_MHz": 59.9}, "As": {"Vzz_1e21_V_per_m2": 1.2, "asymmetry": 0.58, "isotope": "75As", "quadrupole_coupling_size_MHz": 9.03, "highest_NQR_line_MHz": 4.76}, "S": {"Vzz_1e21_V_per_m2": -1.52, "asymmetry": 0.81, "isotope": "33S", "quadrupole_coupling_size_MHz": 2.56, "highest_NQR_line_MHz": 1.41}}}, "ground_state": {"method": "r²SCAN+rVV10", "program": "dft", "energy_above_hull_meV_per_atom": 75, "magnetic_order": "none"}, "notes_on_the_results": {"notes": ["By Löwdin's projections, Bi's p orbital along the axis of Vzz holds 0.80 electrons, and the two across it 0.89 each on average. These counts move charge from anions to cations, so they compare only between sites with like neighbours, and to about 0.03 electron. In our tests an imbalance of under 0.2 electron followed the gradient poorly.", "At Sn, As and S, a coarser mesh of k-points may change the gradient by up to a quarter, or by 0.04 × 10²¹ V/m² where it is small.", "Where the asymmetry is near 1, Vzz's sign and axis say little.", "The remaining notes are on the crystal's structure and ground state.", "Spin–orbit coupling takes the ground state's density of states at the Fermi level from 0.06 to 0.09 per eV per atom."]}, "run_times": {"this_property": ["r²SCAN+rVV10 single point with electric field gradients, 2 runs (4 atoms, 800 eV cutoff): 26 s (3,640 k-points) and 72 s (9,520 k-points) on 16 vCPUs.", "r²SCAN+rVV10 single point (4 atoms, 1,936 k-points): 29 s on 16 vCPUs (Intel Xeon).", "Together these used 34 vCPU-minutes."]}}